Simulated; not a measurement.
{"formula": "Sc7Sb", "space_group": "Fm-3m", "property": "a calculation that gave no result", "of": {"calculation": "magnetocrystalline anisotropy", "settings": {"functional": "r2SCAN", "self-consistent": false}}, "method": {"name": "magnetocrystalline anisotropy, for the crystal as relaxed in r²SCAN", "program": "dft"}, "notes": ["The remaining notes are on the crystal's structure and ground state.", "r²SCAN can give a metal moments that are too large, or that the real one lacks, and can choose the wrong order."], "caution": "The crystal's structure or ground state is in some doubt; see the notes after the results.", "structure": {"cell": {"a": 9.15}, "sites": [["Sc", "4a", 0, 0, 0], ["Sc", "24d", 0, 0.25, 0.25], ["Sb", "4b", 0.5, 0.5, 0.5]], "relaxed_in": "r²SCAN", "starting_structure": "a calculated one from the Alexandria database"}, "ground_state": {"method": "r²SCAN", "program": "dft", "energy_above_hull_meV_per_atom": 126, "magnetic_order": "ferromagnetic", "kind_of_order_is_decided_in_this_method": false}, "notes_on_the_results": {"notes": ["No orbital moments are given, since the spins' response to spin–orbit coupling could not be solved. By its cubic symmetry the crystal has no anisotropy of second order.", "The remaining notes are on the crystal's structure and ground state.", "The magnetic order is undecided, since the lowest states are too close to rank with confidence."]}, "run_times": {"this_calculation": ["r²SCAN single point with force-theorem magnetic anisotropy, stopped by an error (8 atoms, 6×6×6 k-mesh, spin-polarised): 14 s on 16 vCPUs (Intel Xeon)."]}}